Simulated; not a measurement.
{"formula": "Ti4Ni2O", "space_group": "Fd-3m", "property": "the elastic constants, and the bulk, shear and Young's moduli", "method": {"name": "small strains, starting from the crystal as relaxed in RPBE", "program": "our DFT code", "run_in": "RPBE", "as_run": ["Our DFT code strained the relaxed crystal, in RPBE."], "in_general": "The cell is strained slightly along each independent direction, its atoms are relaxed, and the elastic constants are read from the stresses, in the ground state's own method and magnetic order. The moduli are Hill's means for a dense polycrystal at 0 K. They say how a perfect crystal gives at first, and nothing of when it yields or breaks. Our DFT code, VASP or ABINIT gives the forces and stresses, and our own scripts fit the constants to them. Outside our DFT code they also relax the atoms, and they correct VASP's stress for its cutoff."}, "notes": ["Our DFT code strained the relaxed crystal, in RPBE."], "structure": {"origin_choice": 2, "cell": {"a": 11.427}, "sites": [["Ti", "16c", 0, 0, 0], ["Ti", "48f", 0.4425, 0.125, 0.125], ["Ni", "32e", 0.2116, 0.2116, 0.2116], ["O", "16d", 0.5, 0.5, 0.5]], "relaxed_in": "RPBE", "starting_structure": "a measured one from the Crystallography Open Database"}, "values": {"bulk_modulus_in_GPa": 159, "shear_modulus_in_GPa": 70, "Young's_modulus_in_GPa": 183}, "notes_on_the_results": {"notes": ["Elastic constants in GPa (atoms relaxed under strains of about 2%): C₁₁ = 256, C₁₂ = 110, C₄₄ = 68.5.", "A polycrystal, by Hill's mean: bulk modulus 159 GPa, shear modulus 70.1 GPa, Young's modulus 183 GPa, Poisson's ratio 0.31."]}, "run_times": {"this_calculation": ["Our DFT code, RPBE relaxation in a fixed cell for the elastic constants, 3 runs (28 atoms, 9×9×9 k-mesh, spin-polarised): from 3.5 min (4 steps) to 29 min (6 steps) on 16 vCPUs (AMD EPYC), summing to 49 min."]}}